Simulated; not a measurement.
{"title": "Diffusion of Y through RhAl, by Al vacancies", "series": ["Guests in RhAl, on the Al site", "Y in intermetallic compounds, on a host atom's site"], "method": "Plane-wave PAW DFT in our DFT code, in a neutral periodic cell of the ideal crystal, of fixed size, at 0 K, with no zero-point energy or spin–orbit coupling. The learned potential PET-OMat-S 1.0 proposed starting structures, and gives none of the values. r²SCAN relaxed them with quicker settings: a 2×2×2 k-mesh, a smearing of 0.2 eV, coarser grids, larger cores for a host's late metals, and plane waves that fade out around 390 eV. r²SCAN's energies are single points at those structures, on a 8×8×8 mesh (interpolated from a coarser one) with that cutoff at 450 eV and a search for lower electronic and magnetic states, and are extrapolated from a smearing of 0.1 eV to none. PBEsol, RPBE and optB86b-vdW gave single points on the coarse mesh, with spin only where r²SCAN has moments and with those structures stretched to each one's own lattice, and take r²SCAN's correction for the mesh.", "search": "The potential found 7 forms and tried 53 paths between them. r²SCAN then made 8 relaxations, screened the saddles that could matter by single points, and made 2 climbing-image elastic bands, from bent starts. No saddle's vibrations were calculated. The search allows one vacancy, within 5.4 Å of the guest, and at most one host atom on a wrong site, so it leaves out clusters of vacancies. This is diffusion through the perfect lattice, while in a real film grain boundaries are often much faster.", "definitions": "The migration barrier is the highest saddle of the lowest path found on which the guest can travel without end, over the defect's lowest form. The pair has to travel as a whole, so the vacancy must also get round the guest, or leave it and come back. A binding energy is positive where the two attract. The activation energies are the highest saddle over the lone guest on its site, with and without the cost of making the vacancy, and hold at low temperature while few guests are paired. But where a vacancy costs less than the binding energy, most guests on these sites are paired in equilibrium, so the one with equilibrium vacancies counts from the pair, and equals the migration barrier. Clusters aren't allowed for. A guest that prefers another sort of site has to pay that difference too. A removed host atom goes to a reservoir at either of two limits. Each is where the host meets that pure element (face-centred cubic Rh; face-centred cubic Al) or, if that comes first, where the other element's vacancies cost nothing. Each method has its own limits, which are named as in r²SCAN. These are outer bounds, which ignore antisites, the host's other compounds and any that the guest would form. A relaxation volume is by how much the defect would swell a free crystal, and directions are on the conventional cell's three axes.", "known_errors": "Against measurements, the main method's activation energies with equilibrium vacancies, taken at a pure element's chemical potential or midway between the two and not at these records' narrower limits, were 51% off on average (2.25 eV, and at worst 101% too high, for Mo in MoSi₂) for 10 cases in TiC, ZrC, NbC, NiAl, MoSi₂, TiSi₂, CoSi₂ and TiN, and 9 were too high. That misses our mark for the values. The other functionals erred alike. The cell's size and the search's limits explain a part. The rest, which wasn't tested, is probably that real samples are off stoichiometry, and diffuse by clusters of defects or along boundaries. So diffusion in a real film may be many decades faster. The barrier wasn't checked apart from the other terms. In tests, a final mesh 1.6 times as dense moved 9 barriers by 0.01 eV on average (0.4% of their size, and 0.03 eV at most), and 21 vacancies' formation energies by 0.03 eV on average (1.4% of their size, and 0.13 eV at most). Cells of twice the size moved 14 barriers by 0.09 eV on average (3.0% of their size, and 0.39 eV at most), and 12 vacancies' formation energies by 0.07 eV on average (2.3% of their size, and 0.29 eV at most). VASP in our DFT code's place moved 7 barriers by 0.01 eV on average (0.3% of their size, and 0.02 eV at most), and 4 vacancies' formation energies by 0.01 eV on average (0.3% of their size, and 0.02 eV at most). The search can miss a lower path or form. Of 53 routes that a test searched again, twice as hard and with other potentials, 4 ended with a saddle or a resting form over 0.1 eV lower, and 2 with one that much higher, by up to 23% of the barrier. Binding energies are less sure in proportion. The denser mesh moved 7 of them by 0.03 eV on average (9% of their size, and 0.06 eV at most), and the larger cells moved 10 by 0.04 eV (10%, and 0.14 eV at most).", "doubts": ["Some of these results are doubtful; see the notes after them."], "host": {"name": "RhAl", "structure": "CsCl type", "space_group": "Pm-3m (221)", "r²SCAN lattice constants, Å": [2.979, 2.979, 2.979], "r²SCAN bulk modulus, GPa": 213, "supercell": "108 sites, at least 12.64 Å from their images", "formation energy, eV per atom": {"r²SCAN": -1.16, "PBEsol": -1.09, "RPBE": -1.06, "optB86b-vdW": -1.07}, "r²SCAN mean Bader charges, e": {"Rh": -2.15, "Al": 2.15}, "r²SCAN chemical potentials, in eV from the pure elements'": {"Rh-rich (where Al vacancies cost nothing)": {"Rh": -0.2, "Al": -2.13}, "Al-rich (where Rh vacancies cost nothing)": {"Rh": -1.98, "Al": -0.34}}}, "values": {"migration barrier, eV": {"r²SCAN": 2.03, "PBEsol": 1.96, "RPBE": 1.78, "optB86b-vdW": 1.81}, "vacancy's formation energy, eV": {"against pure Al": {"r²SCAN": 2.13, "PBEsol": 2.22, "RPBE": 1.89, "optB86b-vdW": 2.02}, "Rh-rich (where Al vacancies cost nothing)": {"r²SCAN": 0.0, "PBEsol": 0.05, "RPBE": 0.0, "optB86b-vdW": 0.0}, "Al-rich (where Rh vacancies cost nothing)": {"r²SCAN": 1.78, "PBEsol": 1.98, "RPBE": 1.59, "optB86b-vdW": 1.73}}, "activation energy with equilibrium vacancies, eV": {"Rh-rich (where Al vacancies cost nothing)": {"r²SCAN": 2.03, "PBEsol": 1.96, "RPBE": 1.78, "optB86b-vdW": 1.81}, "Al-rich (where Rh vacancies cost nothing)": {"r²SCAN": 3.7, "PBEsol": 3.87, "RPBE": 3.28, "optB86b-vdW": 3.47}}, "binding energy of the lowest pair, eV": {"r²SCAN": 0.11, "PBEsol": 0.08, "RPBE": 0.08, "optB86b-vdW": 0.07}, "activation energy at a fixed concentration of vacancies, eV": {"r²SCAN": 1.92, "PBEsol": 1.89, "RPBE": 1.7, "optB86b-vdW": 1.74}, "r²SCAN binding energy of a pair 5.16 Å apart, eV": 0.06, "the path's highest hop that moves the guest": {"in which": "the guest moves 2.64 Å", "its top over the lowest pair, eV": {"r²SCAN": 1.48, "PBEsol": 1.48, "RPBE": 1.34, "optB86b-vdW": 1.43}}, "directions": "That barrier is for travel in all three dimensions.", "agreement": "r²SCAN, PBEsol, RPBE and optB86b-vdW put the migration barrier from 1.78 to 2.03 eV, a spread of 12% of r²SCAN's value."}, "rates": {"about": "Each is log₁₀ of a rate in s⁻¹, as ν exp(−E/kT) with that functional's energy. ν is 6.6 THz, the frequency in a sine-shaped well of the limiting hop's r²SCAN height, length and mass. That leaves out the entropy and the number of equivalent hops, which can add two or more decades, and an error of 0.1 eV is 0.75 decades at 400 °C.", "one pair's passages over the highest saddle": {"100 °C": {"r²SCAN": -14.6, "PBEsol": -13.7, "RPBE": -11.2, "optB86b-vdW": -11.6}, "400 °C": {"r²SCAN": -2.4, "PBEsol": -1.9, "RPBE": -0.5, "optB86b-vdW": -0.7}, "800 °C": {"r²SCAN": 3.3, "PBEsol": 3.6, "RPBE": 4.5, "optB86b-vdW": 4.3}}}, "the lowest form, in r²SCAN": {"form": "The guest is on a site of Al, 0.17 Å from its centre. Empty site: Al (2.8 Å from the guest).", "guest's nearest atoms' distances, Å": {"Rh": [2.64, 2.64, 2.64, 2.64, 2.76, 2.76, 2.76, 2.76], "Al": [3.03, 3.03, 3.03, 3.03, 3.15]}, "guest's Bader charge, e": 1.56, "guest's Bader volume, Å³": 12.1, "guest's moment, μB": 0.0, "relaxation volume, Å³": 7.2, "atoms around the guest (x y z from it, Å)": "Rh -1.60 -1.37 1.60; Rh -1.60 -1.37 -1.60; Rh 1.60 -1.37 1.60; Rh 1.60 -1.37 -1.60; Rh -1.54 1.70 1.54; Rh -1.54 1.70 -1.54; Rh 1.54 1.70 1.54; Rh 1.54 1.70 -1.54; Al -3.02 0.16 0.00; Al 0.00 0.16 3.02; Al 0.00 0.16 -3.02; Al 3.02 0.16 0.00; Al 0.00 3.15 0.00"}, "the highest saddle, in r²SCAN": {"on a hop in which": "an atom of Al moves 2.87 Å", "that atom's nearest atoms' distances, Å": {"Rh": [2.3, 2.3, 2.3, 2.3]}, "guest's nearest atoms' distances, Å": {"Rh": [2.66, 2.66, 2.69, 2.69, 2.74, 2.74, 2.74, 2.74], "Al": [3.02, 3.03, 3.06, 3.06, 3.1, 3.19]}, "guest's Bader charge, e": 1.56, "guest's Bader volume, Å³": 11.9, "guest's moment, μB": 0.0, "relaxation volume, Å³": 13.6, "atoms around the guest (x y z from it, Å)": "Rh 1.57 -1.43 -1.59; Rh 1.57 -1.43 1.59; Rh -1.57 -1.33 1.74; Rh -1.57 -1.33 -1.74; Rh -1.54 1.65 1.55; Rh -1.54 1.65 -1.55; Rh 1.55 1.65 1.54; Rh 1.55 1.65 -1.54; Al 3.02 0.09 0.00; Al -3.03 0.06 0.00; Al 0.03 0.12 3.05; Al 0.03 0.12 -3.05; Al 0.00 3.10 0.00; Al -1.46 -2.83 0.00"}, "path": {"about": "Energies here are r²SCAN's with the quicker settings, over form A, which is the lowest with the final ones. These hops can be repeated without end, and each round advances the guest by 1.72 Å along [1 -1 -1] on average.", "forms": {"A": {"energy, eV": 0.0, "form": "The guest is on a site of Al, 0.17 Å from its centre. Empty site: Al (2.8 Å from the guest)."}, "B": {"energy, eV": 0.14, "form": "The guest is on a site of Al, 0.02 Å from its centre. Empty site: Al (4.2 Å from the guest)."}}, "hops": [{"from": "A", "to": "B", "in which": "an atom of Al moves 2.87 Å", "top, eV": 2.03}, {"from": "B", "to": "A", "in which": "an atom of Al moves 2.87 Å", "top, eV": 2.03}, {"from": "A", "to": "A", "in which": "the guest moves 2.64 Å", "top, eV": 1.46}]}, "notes_on_the_results": {"doubts": ["A host atom's hop limits the path, and atoms can take wrong sites well under its top. Cycles with two host atoms on wrong sites weren't tried, so the barrier is an upper bound."]}, "run_times": ["r²SCAN relaxation of the perfect supercell, in our DFT code (108 atoms): 87 s on 16 vCPUs (AMD EPYC).", "r²SCAN single points at the full cutoff, on the fine mesh with a search for lower electronic states, and on the coarse mesh, in our DFT code, 7 runs (107 to 108 atoms): 42 to 59 s each on one H100.", "single points in PBEsol, RPBE, optB86b-vdW, in our DFT code, 4 runs (107 to 108 atoms): 9 to 22 s each on one H100.", "relaxations of a reference crystal or molecule in each functional, in our DFT code, 8 runs (1 to 2 atoms): 5 to 16 s each on 8 vCPUs (AMD EPYC).", "a search for forms and paths with the learned potential PET-OMat-S 1.0, which only proposes structures (107 atoms): 387 s on 8 vCPUs (AMD EPYC).", "a stretch of the search for the lowest path, which is many r²SCAN relaxations and elastic bands, in our DFT code (107 atoms): 40 s on one H100.", "a search for single sites' forms with the learned potential PET-OMat-S 1.0, which only proposes structures, 2 runs (107 to 108 atoms): 50 to 154 s each on 4 vCPUs (AMD EPYC, Intel Xeon).", "r²SCAN relaxations of one site, in our DFT code, 2 runs (107 to 108 atoms): 54 to 57 s each on 8 vCPUs (AMD EPYC, AMD EPYC 9755)."]}